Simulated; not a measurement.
{"series": "A free film of monoclinic (P2₁/c) Hf0.5Zr0.5O2 with (011) faces, 8 layers of cations thick, at its crystal's own lattice, with n × (NH3 taken up) on each face of the cell", "what_changes": "the number n", "about": "These values are gathered from the members' own records, and the series may have further members that aren't given here. A pair of members is compared in the methods that have both. The methods disagree on it if two put it in opposite orders, each by more than any stated margin, and it's otherwise too close to tell if one is within that margin. Signs are counted likewise. A percentage is null where the mean size is within the margin. Agreement between methods doesn't show that they're right.", "quantities": [{"quantity": "the mean surface energy of its two faces, against free NH3 at 0 K, in J/m²", "methods_and_checks": ["Single points, in VASP unless another code is named, on r²SCAN+rVV10 structures that the learned potential PET-MAD searched, at 0 K with static nuclei. One-shot HSE06 is HSE06's energy and levels on r²SCAN+rVV10's orbitals, without self-consistency. r²SCAN+rVV10's adsorption energies of water, with no vibrations, against 10 heats measured on oxides' powders: 39% off on average (our mark is 25%), and 10 are too large in size; the changes between them are 59% off (mark 50%), and 26 of 33 go the right way. This missed our marks. r²SCAN+rVV10's adsorption energies of water and ammonia, with no vibrations, against 6 from thermal desorption off single faces of TiO2 and MgO: 24% off on average (our mark is 25%), and 5 are too large in size; the changes between them are 40% off (mark 50%), and 6 of 6 go the right way. This met our marks. r²SCAN+rVV10's surface energies with water, against 7 measured on powders: 62% off on average (our mark is 25%), and 0 are too large in size; the changes between them are 92% off (mark 50%), and 13 of 17 go the right way. This missed our marks. A search with twice the effort, from another seed, found a lower form, by over 0.02 J/m², in 3 of 34 films with an ending or moved ions that keep their phase. The largest gain was 0.09 J/m², or 8% of their mean surface energy. The records give the forms so found, but a film with no such start may have missed as much."], "members": [{"member": "n = 1", "r²SCAN+rVV10": 1.122, "r²SCAN": 0.957, "PBEsol": 0.88, "LDA": 0.947, "one-shot HSE06": 0.857}, {"member": "n = 3", "r²SCAN+rVV10": 0.331, "r²SCAN": 0.327, "PBEsol": 0.242, "LDA": -0.013, "one-shot HSE06": 0.413}], "agreement": {"margin": 0.02, "all methods": {"on_each_member's_sign": {"agree": 1, "disagree": 0, "too_close_to_tell": 1}, "on_each_pair's_order": {"agree": 1, "disagree": 0}}, "r²SCAN against r²SCAN+rVV10": {"on_each_member's_sign": {"agree": 2, "disagree": 0}, "on_each_pair's_order": {"agree": 1, "disagree": 0}, "mean_difference": -0.0845, "mean_absolute_difference_as_percent_of_the_mean_size": 11.6, "mean_absolute_difference_in_changes_between_members_as_percent_of_their_mean_size": 20.4}, "PBEsol against r²SCAN+rVV10": {"on_each_member's_sign": {"agree": 2, "disagree": 0}, "on_each_pair's_order": {"agree": 1, "disagree": 0}, "mean_difference": -0.166, "mean_absolute_difference_as_percent_of_the_mean_size": 22.8, "mean_absolute_difference_in_changes_between_members_as_percent_of_their_mean_size": 19.3}, "LDA against r²SCAN+rVV10": {"on_each_member's_sign": {"agree": 1, "disagree": 0, "too_close_to_tell": 1}, "on_each_pair's_order": {"agree": 1, "disagree": 0}, "mean_difference": -0.26, "mean_absolute_difference_as_percent_of_the_mean_size": 35.7, "mean_absolute_difference_in_changes_between_members_as_percent_of_their_mean_size": 21.4}, "one-shot HSE06 against r²SCAN+rVV10": {"on_each_member's_sign": {"agree": 2, "disagree": 0}, "on_each_pair's_order": {"agree": 1, "disagree": 0}, "mean_difference": -0.0915, "mean_absolute_difference_as_percent_of_the_mean_size": 23.9, "mean_absolute_difference_in_changes_between_members_as_percent_of_their_mean_size": 43.9}}}, {"quantity": "the film's energy over the compound's usual crystal, against free NH3 at 0 K, in meV per cation", "methods_and_checks": ["Single points, in VASP unless another code is named, on r²SCAN+rVV10 structures that the learned potential PET-MAD searched, at 0 K with static nuclei. One-shot HSE06 is HSE06's energy and levels on r²SCAN+rVV10's orbitals, without self-consistency. r²SCAN+rVV10's adsorption energies of water, with no vibrations, against 10 heats measured on oxides' powders: 39% off on average (our mark is 25%), and 10 are too large in size; the changes between them are 59% off (mark 50%), and 26 of 33 go the right way. This missed our marks. r²SCAN+rVV10's adsorption energies of water and ammonia, with no vibrations, against 6 from thermal desorption off single faces of TiO2 and MgO: 24% off on average (our mark is 25%), and 5 are too large in size; the changes between them are 40% off (mark 50%), and 6 of 6 go the right way. This met our marks. r²SCAN+rVV10's surface energies with water, against 7 measured on powders: 62% off on average (our mark is 25%), and 0 are too large in size; the changes between them are 92% off (mark 50%), and 13 of 17 go the right way. This missed our marks. A search with twice the effort, from another seed, found a lower form, by over 0.02 J/m², in 3 of 34 films with an ending or moved ions that keep their phase. The largest gain was 0.09 J/m², or 8% of their mean surface energy. The records give the forms so found, but a film with no such start may have missed as much."], "members": [{"member": "n = 1", "r²SCAN+rVV10": 329.0, "r²SCAN": 280.6, "PBEsol": 258.1, "LDA": 277.7, "one-shot HSE06": 251.3}, {"member": "n = 3", "r²SCAN+rVV10": 97.2, "r²SCAN": 95.9, "PBEsol": 71.1, "LDA": -3.7, "one-shot HSE06": 121.1}], "agreement": {"margin": 3.0, "all methods": {"on_each_member's_sign": {"agree": 1, "disagree": 1}, "on_each_pair's_order": {"agree": 1, "disagree": 0}}, "r²SCAN against r²SCAN+rVV10": {"on_each_member's_sign": {"agree": 2, "disagree": 0}, "on_each_pair's_order": {"agree": 1, "disagree": 0}, "mean_difference": -24.8, "mean_absolute_difference_as_percent_of_the_mean_size": 11.7, "mean_absolute_difference_in_changes_between_members_as_percent_of_their_mean_size": 20.3}, "PBEsol against r²SCAN+rVV10": {"on_each_member's_sign": {"agree": 2, "disagree": 0}, "on_each_pair's_order": {"agree": 1, "disagree": 0}, "mean_difference": -48.5, "mean_absolute_difference_as_percent_of_the_mean_size": 22.8, "mean_absolute_difference_in_changes_between_members_as_percent_of_their_mean_size": 19.3}, "LDA against r²SCAN+rVV10": {"on_each_member's_sign": {"agree": 1, "disagree": 1}, "on_each_pair's_order": {"agree": 1, "disagree": 0}, "mean_difference": -76.1, "mean_absolute_difference_as_percent_of_the_mean_size": 35.7, "mean_absolute_difference_in_changes_between_members_as_percent_of_their_mean_size": 21.4}, "one-shot HSE06 against r²SCAN+rVV10": {"on_each_member's_sign": {"agree": 2, "disagree": 0}, "on_each_pair's_order": {"agree": 1, "disagree": 0}, "mean_difference": -26.9, "mean_absolute_difference_as_percent_of_the_mean_size": 23.8, "mean_absolute_difference_in_changes_between_members_as_percent_of_their_mean_size": 43.8}}}, {"quantity": "the film's gap, in eV", "methods_and_checks": ["Single points, in VASP unless another code is named, on r²SCAN+rVV10 structures that the learned potential PET-MAD searched, at 0 K with static nuclei. One-shot HSE06 is HSE06's energy and levels on r²SCAN+rVV10's orbitals, without self-consistency. The crystals' ionisation energies in HSE06, one-shot or self-consistent, against 9 from photoemission on oxides and GaN: 7% off on average (our mark is 10%), and 3 are too large in size; the changes between them are 71% off (mark 50%), and 24 of 27 go the right way. This missed our marks. A search with twice the effort, from another seed, found a lower form, by over 0.02 J/m², in 3 of 34 films with an ending or moved ions that keep their phase. The largest gain was 0.09 J/m², or 8% of their mean surface energy. The records give the forms so found, but a film with no such start may have missed as much. With hydrogen on the faces, the levels depend on which of several nearly tied arrangements is lowest. In 33 of our first 94 watered films with several forms, those within 0.1 eV of each other differed by over 0.5 eV in the vacuum's step, and by up to 1.9 eV, or 30% of an ionisation energy. One-shot gaps are wider than self-consistent ones by 10% in TiO2, 32% in CeO2, and within 5% of them in our other compounds that had both."], "members": [{"member": "n = 1", "r²SCAN+rVV10": 4.21, "one-shot HSE06": 5.36}, {"member": "n = 3", "r²SCAN+rVV10": 3.51, "one-shot HSE06": 4.17}], "agreement": {"margin": 0.05, "one-shot HSE06 against r²SCAN+rVV10": {"on_each_member's_sign": {"agree": 2, "disagree": 0}, "on_each_pair's_order": {"agree": 1, "disagree": 0}, "mean_difference": 0.905, "mean_absolute_difference_as_percent_of_the_mean_size": 23.4, "mean_absolute_difference_in_changes_between_members_as_percent_of_their_mean_size": 70.0}}}, {"quantity": "the crystal's ionisation energy through the film's faces, as their mean, in eV", "methods_and_checks": ["Single points, in VASP unless another code is named, on r²SCAN+rVV10 structures that the learned potential PET-MAD searched, at 0 K with static nuclei. One-shot HSE06 is HSE06's energy and levels on r²SCAN+rVV10's orbitals, without self-consistency. The crystals' ionisation energies in HSE06, one-shot or self-consistent, against 9 from photoemission on oxides and GaN: 7% off on average (our mark is 10%), and 3 are too large in size; the changes between them are 71% off (mark 50%), and 24 of 27 go the right way. This missed our marks. A search with twice the effort, from another seed, found a lower form, by over 0.02 J/m², in 3 of 34 films with an ending or moved ions that keep their phase. The largest gain was 0.09 J/m², or 8% of their mean surface energy. The records give the forms so found, but a film with no such start may have missed as much. With hydrogen on the faces, the levels depend on which of several nearly tied arrangements is lowest. In 33 of our first 94 watered films with several forms, those within 0.1 eV of each other differed by over 0.5 eV in the vacuum's step, and by up to 1.9 eV, or 30% of an ionisation energy. One-shot gaps are wider than self-consistent ones by 10% in TiO2, 32% in CeO2, and within 5% of them in our other compounds that had both."], "members": [{"member": "n = 1", "r²SCAN+rVV10": 6.14, "one-shot HSE06": 6.87}, {"member": "n = 3", "r²SCAN+rVV10": 4.42, "one-shot HSE06": 5.15}], "agreement": {"margin": 0.05, "one-shot HSE06 against r²SCAN+rVV10": {"on_each_member's_sign": {"agree": 2, "disagree": 0}, "on_each_pair's_order": {"agree": 1, "disagree": 0}, "mean_difference": 0.73, "mean_absolute_difference_as_percent_of_the_mean_size": 13.8, "mean_absolute_difference_in_changes_between_members_as_percent_of_their_mean_size": 0.0}}}, {"quantity": "the energy of the change from the bare film, against free NH3 at 0 K, in eV for each (NH3 taken up)", "methods_and_checks": ["Single points, in VASP unless another code is named, on r²SCAN+rVV10 structures that the learned potential PET-MAD searched, at 0 K with static nuclei. One-shot HSE06 is HSE06's energy and levels on r²SCAN+rVV10's orbitals, without self-consistency. r²SCAN+rVV10's adsorption energies of water, with no vibrations, against 10 heats measured on oxides' powders: 39% off on average (our mark is 25%), and 10 are too large in size; the changes between them are 59% off (mark 50%), and 26 of 33 go the right way. This missed our marks. r²SCAN+rVV10's adsorption energies of water and ammonia, with no vibrations, against 6 from thermal desorption off single faces of TiO2 and MgO: 24% off on average (our mark is 25%), and 5 are too large in size; the changes between them are 40% off (mark 50%), and 6 of 6 go the right way. This met our marks. r²SCAN+rVV10's surface energies with water, against 7 measured on powders: 62% off on average (our mark is 25%), and 0 are too large in size; the changes between them are 92% off (mark 50%), and 13 of 17 go the right way. This missed our marks. A search with twice the effort, from another seed, found a lower form, by over 0.02 J/m², in 3 of 34 films with an ending or moved ions that keep their phase. The largest gain was 0.09 J/m², or 8% of their mean surface energy. The records give the forms so found, but a film with no such start may have missed as much."], "members": [{"member": "n = 1", "r²SCAN+rVV10": -1.798, "r²SCAN": -1.665, "PBEsol": -1.593, "LDA": -1.901, "one-shot HSE06": -1.619}, {"member": "n = 3", "r²SCAN+rVV10": -1.218, "r²SCAN": -1.047, "PBEsol": -1.03, "LDA": -1.384, "one-shot HSE06": -0.887}], "agreement": {"margin": 0.03, "all methods": {"on_each_member's_sign": {"agree": 2, "disagree": 0}, "on_each_pair's_order": {"agree": 1, "disagree": 0}}, "r²SCAN against r²SCAN+rVV10": {"on_each_member's_sign": {"agree": 2, "disagree": 0}, "on_each_pair's_order": {"agree": 1, "disagree": 0}, "mean_difference": 0.152, "mean_absolute_difference_as_percent_of_the_mean_size": 10.1, "mean_absolute_difference_in_changes_between_members_as_percent_of_their_mean_size": 6.6}, "PBEsol against r²SCAN+rVV10": {"on_each_member's_sign": {"agree": 2, "disagree": 0}, "on_each_pair's_order": {"agree": 1, "disagree": 0}, "mean_difference": 0.197, "mean_absolute_difference_as_percent_of_the_mean_size": 13.0, "mean_absolute_difference_in_changes_between_members_as_percent_of_their_mean_size": 2.9}, "LDA against r²SCAN+rVV10": {"on_each_member's_sign": {"agree": 2, "disagree": 0}, "on_each_pair's_order": {"agree": 1, "disagree": 0}, "mean_difference": -0.134, "mean_absolute_difference_as_percent_of_the_mean_size": 8.9, "mean_absolute_difference_in_changes_between_members_as_percent_of_their_mean_size": 10.9}, "one-shot HSE06 against r²SCAN+rVV10": {"on_each_member's_sign": {"agree": 2, "disagree": 0}, "on_each_pair's_order": {"agree": 1, "disagree": 0}, "mean_difference": 0.255, "mean_absolute_difference_as_percent_of_the_mean_size": 16.9, "mean_absolute_difference_in_changes_between_members_as_percent_of_their_mean_size": 26.2}}}, {"quantity": "the mean surface stress, in N/m", "methods_and_checks": ["Single points, in VASP unless another code is named, on r²SCAN+rVV10 structures that the learned potential PET-MAD searched, at 0 K with static nuclei. One-shot HSE06 is HSE06's energy and levels on r²SCAN+rVV10's orbitals, without self-consistency. It hasn't been checked against measurements. A search with twice the effort, from another seed, found a lower form, by over 0.02 J/m², in 3 of 34 films with an ending or moved ions that keep their phase. The largest gain was 0.09 J/m², or 8% of their mean surface energy. The records give the forms so found, but a film with no such start may have missed as much."], "members": [{"member": "n = 1", "r²SCAN+rVV10": -0.42}, {"member": "n = 3", "r²SCAN+rVV10": -0.04}]}]}